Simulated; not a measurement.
{"formula": "KPO2F2", "space_group": "Pnma", "property": "Seebeck coefficient against doping and temperature", "of": {"carriers": "holes"}, "method": {"name": "Boltzmann equation at a constant relaxation time, on r²SCAN's bands with spin–orbit coupling", "program": "The DFT code and BoltzTraP2 26.3.1", "known_error": "In our only tests with gaps over 1 eV in r²SCAN, on three oxides and TiCoSb, whose gaps reach 2.2 eV, it fell short of all 14 measured coefficients, typically by a third."}, "notes": ["BoltzTraP2 interpolated the bands from 56 k-points that symmetry leaves distinct, and misses further points near the edges by about 1 meV.", "Each mass is that of one parabolic band with as many holes and the same conductivity or Seebeck coefficient.", "While one sign of carrier conducts, the coefficient depends on how the relaxation time changes with energy, and not on its length. The second set of values has scattering in proportion to the density of states, which in doped crystals missed measurements by more, nearly always falling short, and sometimes had the wrong sign.", "Doping only moves the Fermi level in the static crystal's bands, which is crude at 10²¹ per cm³. Phonon drag and polarons are left out, and whether the crystal can be so doped or so heated isn't calculated.", "The remaining notes are on the crystal's structure and ground state.", "The gap in r²SCAN is typically 20 to 30% too narrow, by our tests."], "caution": "Some of these results are doubtful; see the notes after them.", "values": {"net_doping_per_cm3": [1e+18, 1e+19, 1e+20, 1e+21], "seebeck_coefficient_microvolt_per_K": {"300 K": [768, 569, 371, 171], "600 K": [808, 609, 411, 210], "900 K": [826, 628, 429, 228]}, "seebeck_coefficient_with_scattering_by_density_of_states_microvolt_per_K": {"300 K": [752, 554, 355, 157], "600 K": [793, 594, 396, 194], "900 K": [813, 614, 416, 214]}, "seebeck_coefficient_by_axis_microvolt_per_K": {"a": {"300 K": [765, 567, 368, 170], "600 K": [820, 622, 424, 225], "900 K": [853, 654, 456, 257]}, "b": {"300 K": [772, 573, 375, 176], "600 K": [809, 611, 412, 211], "900 K": [826, 628, 429, 227]}, "c": {"300 K": [755, 556, 358, 154], "600 K": [800, 601, 402, 202], "900 K": [822, 624, 425, 225]}}, "conductivity_over_relaxation_time_1e18_per_ohm_m_s": {"300 K": [0.0034, 0.034, 0.34, 3.1], "600 K": [0.0022, 0.022, 0.22, 2.0], "900 K": [0.0015, 0.015, 0.15, 1.4]}, "conductivity_over_relaxation_time_by_axis_1e18_per_ohm_m_s": {"a": {"300 K": [0.00036, 0.0035, 0.035, 0.32], "600 K": [0.00024, 0.0024, 0.024, 0.22], "900 K": [0.00017, 0.0017, 0.017, 0.17]}, "b": {"300 K": [0.0074, 0.074, 0.73, 6.9], "600 K": [0.0049, 0.049, 0.49, 4.5], "900 K": [0.0033, 0.033, 0.33, 3.1]}, "c": {"300 K": [0.0024, 0.024, 0.24, 2.2], "600 K": [0.0014, 0.014, 0.14, 1.3], "900 K": [0.00093, 0.0093, 0.093, 0.86]}}, "fermi_level_below_the_valence_band_top_eV": {"300 K": [-0.18, -0.12, -0.06, 0.0], "600 K": [-0.41, -0.29, -0.17, -0.05], "900 K": [-0.66, -0.48, -0.3, -0.12]}, "conductivity_mass_in_electron_masses": {"300 K": [8.3, 8.3, 8.4, 9.0], "600 K": [13, 13, 13, 14], "900 K": [19, 19, 19, 21]}, "seebeck_mass_in_electron_masses": {"300 K": [8.4, 8.3, 8.3, 7.4], "600 K": [5.7, 5.7, 5.7, 5.2], "900 K": [4.4, 4.4, 4.4, 4.1]}, "highest_power_factor_over_relaxation_time_1e10_W_per_m_K2_s": {"300 K": 9.2, "600 K": 8.8, "900 K": 7.1}, "doping_at_that_power_factor_per_cm3": {"300 K": 8e+20, "600 K": 1e+21, "900 K": 1e+21}, "seebeck_coefficient_at_that_power_factor_microvolt_per_K": {"300 K": 187, "600 K": 210, "900 K": 228}, "gap_of_these_bands_eV": 6.23}, "structure": {"cell": {"a": 7.803, "b": 6.218, "c": 7.624}, "sites": [["K", "4c", 0.145, 0.25, 0.1396], ["P", "4c", 0.1012, 0.25, 0.6902], ["O", "8d", 0.1039, 0.0419, 0.7834], ["F", "4c", 0.2492, 0.25, 0.5501], ["F", "4c", 0.4479, 0.25, 0.9442]], "relaxed_in": "r²SCAN", "starting_structure": "a measured one from the Crystallography Open Database"}, "ground_state": {"method": "r²SCAN", "program": "dft", "energy_above_hull_meV_per_atom": 4, "magnetic_order": "none"}, "notes_on_the_results": {"notes": ["The holes are so heavy that they may hop rather than move in bands, which the calculation assumes.", "The bands have a gap of 6.23 eV, against a gap of 6.23 eV without spin–orbit coupling.", "Within 0.3 eV of their top, the valence bands have maxima at the zone-boundary point k = (0, 0, 0.5) (one valley), at the zone-boundary point k = (0.5, 0, 0.5) (one valley) and at Γ (one valley, 0.13 eV lower). Here k is in the reciprocal axes of the conventional cell. Valleys with a barrier of under 15 meV between them count as one.", "The values without an axis are for grains of all orientations side by side. It can conduct under 5% as well along a as it does at best, so the coefficient there is of little use.", "The highest power factor is sought among the dopings of 10¹⁷ to 10²¹ per cm³ that give the coefficient the carriers' own sign, and leave the Fermi level within 0.5 eV of the gap. At 600 and 900 K it is still rising at one of those limits."]}, "run_times": {"this_property": ["r²SCAN+SOC single point with band energies, 2 runs (24 atoms, 36 k-points): 20 s (bands at 30 k-points) and 34 s (bands at 62 k-points) on 16 vCPUs (AMD EPYC).", "BoltzTraP2, band interpolation and Boltzmann transport (24 atoms, 11 bands, 56 irreducible k-points): 3 s on 4 vCPUs (AMD EPYC).", "BoltzTraP2, band interpolation and search for valleys (24 atoms, 11 bands, 56 irreducible k-points): 1 s on 4 vCPUs (AMD EPYC).", "Together these used 15 vCPU-minutes."]}}